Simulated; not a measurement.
{"title": "On bare bixbyite In₂O₃(111), one In atom takes 3 acac", "sort": "removal by an acid", "process": "A model of a step in thermal atomic layer etching. Materials and reagents are varied systematically, so this pair needn't be a known or workable etch.", "surface": "bare bixbyite In₂O₃(111). The reacting atom is one of the top In atoms, chosen for its low coordination. It starts with 5 O as neighbours.", "notation": "Each energy is that of its equation's right side less the left, so it's negative where energy is released. What isn't in square brackets is a gas. acac is acetylacetonate.", "series": [{"series": "On oxides, a metal atom takes 3 acac", "what_changes": "the surface", "here": "bare bixbyite In₂O₃(111)"}, {"series": "On the (111) face of a bixbyite oxide, a metal atom takes 3 acac", "what_changes": "the compound", "here": "In₂O₃"}, {"series": "On bare bixbyite In₂O₃(111), one In atom takes 3 of an anionic ligand", "what_changes": "the ligand", "here": "acac"}, {"series": "On bare bixbyite In₂O₃(111), one In atom takes one acac after another", "what_changes": "their number", "here": 3}, {"series": "On oxides, a metal atom takes as many acac as its valence", "what_changes": "the surface", "here": "bare bixbyite In₂O₃(111)"}], "method": {"slab": "The slab was cut from the bulk crystal, with 3 trilayers, of which the lowest is held. Its back is bare and relaxed. For this record DFT relaxed all but the 40 held atoms of the slab's 120 (In₄₈O₇₂), in a periodic cell of 14.32 by 14.32 Å at 120° (1.78 nm²) that is 27.5 Å high.", "dft": "Plane-wave PAW DFT in our DFT code, with a cutoff of 570 eV (around which the plane waves fade out), the Γ point alone, Gaussian smearing of 0.02 eV and a dipole correction. Each gas is one molecule in a box, at the same cutoff. Structures were converged on r²SCAN+rVV10's own forces, to 0.03 eV/Å unless a doubt says otherwise, by our optimiser, in which a learned potential only chooses the next point. Each energy is then a single point with a search for lower electronic states, magnetic ones included. The values in HSE06-D3(BJ), rev-vdW-DF2, RPBE and ωB97M-V are such single points on r²SCAN+rVV10's structures, and not those methods' own minima or saddles. RPBE has no dispersion term, so can put a state that dispersion binds, as it does a large adsorbed molecule, far too high.", "search": "Each changed surface was searched with the potential PET-MAD-S 1.6, learned from r²SCAN without spin, with D3(BJ) added, in 480 to 528 relaxations from random starts, short hot dynamics, ligands placed anew, hops of anions and hops of protons. Only forms in which every ligand is whole and bonded to the reacting atom, and no other metal atom has moved by over 1.6 Å, were counted. Those counts include a deeper search, from new starts and with more moves of anions, for the surface with 2 acac on its In atom and 2 H on its O atoms, the surface with 3 acac on its In atom and 3 H on its O atoms and the surface without its In atom and with 3 H in its place. For the surface with 3 acac on its In atom and 3 H on its O atoms, DFT also relaxed a form that was found from another start. The vacancy was also searched without the limit on moves, which gained 0.1 eV at most. More starts were then made from these states' forms and their relatives' (with other ligands, or more or fewer, on this slab or a like one), and most were first relaxed and ranked with a second learned potential. Such a start led DFT to the given form of [the surface with 2 acac on its In atom and 2 H on its O atoms]. This record's counts and times leave out that ranking, and the starts that weren't kept. Molecules' shapes and spins were searched with the learned potential OrbMol-v2. DFT relaxed the lowest one or few of each, and its own lowest is given. A lower form may exist.", "crystal": "The bulk crystal is In₂O₃ in the space group Ia-3, relaxed in r²SCAN+rVV10, with a 3×3×3 mesh of k-points."}, "known_errors": ["This sort missed our check against whether acetylacetone etches oxide powders continuously, a little or not at all, which tests only an order. Over 9 cases, the energy of an atom's whole removal from one flat face in r²SCAN+rVV10 put 7 of 20 like pairs (35%) in the measured order, where the mark was 75% and chance gives 50%. So these energies alone don't tell which oxides an acid etches. No other acid was tested. Split afterwards, 4 of 6 pairs of one valence were right, but only 3 of the other 14. The likely reason is that these energies lack the entropy of the gas that is used up, and so favour a metal that takes more ligands.", "A search with twice the effort and another seed led DFT to a form of one of the changed surfaces over 0.1 eV lower in 11 of 46 repeated cases (by up to 1.33 eV). Those repeats were made without any deeper search. On halides, slabs with 1.5 to 2.1 times the atoms changed 12 cases' energies by 0.076 eV on average (2.1% of their mean size), and by at most 0.22. VASP, on the same structures and where it found the same total moments, changed 26 cases' energies by 0.035 eV on average (1.3% of their mean size), and by at most 0.18. A finer k-mesh changed 24 cases' energies by 0.007 eV on average (0.2% of their mean size), and by at most 0.08.", "With two or more ligands on the atom, one search alone can miss a far lower form. ", "Molecules and crystals passed our check of the changes between like cases, against measured or tabulated enthalpies, which include the vibrations that these energies lack. r²SCAN+rVV10's mean errors, with their shares of the enthalpies' mean size, were 0.17 eV (5%) for 19 sublimations of halides, 0.10 eV (9%) for 13 gaseous dimers and adducts, 0.31 eV (33%) for 9 gas reactions that each exchange two to four F for Cl (half of it from InF₃ alone) and 0.33 eV (35%) for 4 reactions that form gaseous acetylacetonates. In the first two groups its values mostly lie above the enthalpies. On r²SCAN+rVV10's structures the four shares were 4, 8, 50 and 52% in HSE06-D3(BJ); 11, 10, 39 and 46% in rev-vdW-DF2; 43, 42, 41 and 53% in RPBE; 4, 5, 35 and 24% in ωB97M-V.", "Energies are electronic ones, extrapolated to no smearing, with no zero-point, thermal or entropy terms and no spin–orbit coupling. They hold for this slab and coverage, and the slab's size wasn't varied for this case.", "These are differences between minima. No barrier was calculated, nor any decomposition of the ligands, and each gas is the one written molecule, though some would condense or form larger ones."], "doubts": ["Some of these results are doubtful; see the notes after them."], "values": [{"quantity": "energy to take up the last ligand from its acid", "definition": "[the surface with 2 acac on its In atom and 2 H on its O atoms] + Hacac → [the surface with 3 acac on its In atom and 3 H on its O atoms]", "eV": {"r²SCAN+rVV10": -1.21, "HSE06-D3(BJ)": -1.07, "rev-vdW-DF2": -1.01, "RPBE": 0.16, "ωB97M-V": -1.24}, "agreement": "The 4 methods with dispersion agree on the sign, and span 0.23 eV, or 19% of r²SCAN+rVV10's value. RPBE, without dispersion, has the opposite sign to r²SCAN+rVV10."}, {"quantity": "energy for the atom to leave with its ligands", "definition": "[the surface with 3 acac on its In atom and 3 H on its O atoms] → [the surface without its In atom and with 3 H in its place] + In(acac)₃", "eV": {"r²SCAN+rVV10": 3.73, "HSE06-D3(BJ)": 3.61, "rev-vdW-DF2": 2.83, "RPBE": -0.67, "ωB97M-V": 3.95}, "agreement": "The 4 methods with dispersion agree on the sign, and span 1.12 eV, or 30% of r²SCAN+rVV10's value. RPBE, without dispersion, has the opposite sign to r²SCAN+rVV10."}, {"quantity": "energy of the whole removal from this site", "definition": "[the starting surface] + 3 Hacac → [the surface without its In atom and with 3 H in its place] + In(acac)₃", "eV": {"r²SCAN+rVV10": -1.12, "HSE06-D3(BJ)": -0.94, "rev-vdW-DF2": -0.76, "RPBE": -0.5, "ωB97M-V": -1.2}, "agreement": "The 4 methods with dispersion agree on the sign, and span 0.44 eV, or 39% of r²SCAN+rVV10's value. RPBE, without dispersion, has the same sign as r²SCAN+rVV10."}, {"quantity": "energy of the whole removal from the bulk crystal", "definition": "[one In atom's share of the bulk crystal] + 3 Hacac → In(acac)₃ + 1.5 H₂O", "eV": {"r²SCAN+rVV10": 0.11, "HSE06-D3(BJ)": 0.2, "rev-vdW-DF2": 0.16, "RPBE": -0.19, "ωB97M-V": -0.02}, "agreement": "The 4 methods with dispersion lie on both sides of zero, and span 0.22 eV, at least twice the size of r²SCAN+rVV10's value. RPBE, without dispersion, has the opposite sign to r²SCAN+rVV10."}], "notes": ["In the search for the surface with 2 acac on its In atom and 2 H on its O atoms, the learned potential met a form 1.09 eV below the given one, in which a ligand was no longer bonded to the reacting atom, and which DFT didn't calculate. That form was passed over, so the state may be metastable.", "With 2 acac, 1 of the surface's own O has changed site. That state's energy includes this, on which the methods can differ much.", "In the search for the surface with 3 acac on its In atom and 3 H on its O atoms, the learned potential met a form 1.54 eV below the given one, in which a ligand was no longer bonded to the reacting atom, and which DFT didn't calculate. That form was passed over, so the state may be metastable."], "states": {"about": "All of these are r²SCAN+rVV10's, unless a key names another method. An atom's number is its place in the cell, and a bonded neighbour is any atom within about 1.3 times the sum of the covalent radii. A slab's gap and edges are those of the whole thin slab at its k-points, surface states and underside included, so they aren't the material's own. Where a molecule has no bound empty level, its LUMO is a state of its box. The dipole is the whole cell's, and is positive where its positive end is on top. Numbers differ from state to state. Positions are those of the reacting atom, its ligands and their bonded neighbours, or of the atoms around a vacancy, with the vacuum along +z.", "each": [{"state": "the starting surface", "formula": "In₄₈O₇₂", "bonded_neighbours_Å": {"In107": "O116 2.10, O78 2.13, O109 2.13, O110 2.15, O89 2.30"}, "bonds_that_tie_it_to_the_surface_Å": {"In107": [2.1, 2.13, 2.13, 2.15, 2.3]}, "bader_charges_e": {"In107": 1.91}, "gap_eV": {"r²SCAN+rVV10": 1.42, "HSE06-D3(BJ)": 2.39}, "band_edges_from_the_vacuum_eV": {"r²SCAN+rVV10": {"highest_filled": -6.51, "lowest_empty": -5.09}, "HSE06-D3(BJ)": {"highest_filled": -7.19, "lowest_empty": -4.8}}, "dipole_e_Å": 0.0, "positions_Å": "O78 5.51 3.12 10.99; O89 3.23 4.23 12.35; In107 5.17 3.21 13.09; O109 6.97 2.15 13.48; O110 5.53 5.29 13.48; O116 3.66 1.83 13.58"}, {"state": "the surface with 2 acac on its In atom and 2 H on its O atoms", "formula": "In₄₈C₁₀H₁₆O₇₆", "other_starts_relaxed_by_dft_lie_higher_by_eV": [0.19, 0.2, 0.25, 0.36], "bonded_neighbours_Å": {"In107": "O116 2.09, O110 2.10, O78 2.15, O89 2.20, O137 2.28, O129 2.48", "H121": "O109 0.96", "H122": "O120 0.96"}, "bonds_that_tie_it_to_the_surface_Å": {"In107": [2.09, 2.1, 2.15, 2.2]}, "ligands'_bonds_to_metal_atoms_Å": ["acac: O123–In99 2.16, O129–In106 2.40, O129–In107 2.48", "acac: O137–In107 2.28, O143–In102 2.19"], "rise_from_its_starting_place_Å": 0.09, "bader_charges_e": {"In107": 1.96, "O123": -1.25, "O129": -1.26, "O137": -1.25, "O143": -1.25, "sum over the ligands": -1.42}, "gap_eV": {"r²SCAN+rVV10": 1.47, "HSE06-D3(BJ)": 2.36}, "dipole_e_Å": 1.06}, {"state": "the surface with 3 acac on its In atom and 3 H on its O atoms", "formula": "In₄₈C₁₅H₂₄O₇₈", "other_starts_relaxed_by_dft_lie_higher_by_eV": [0.28, 0.28, 0.31, 0.31], "bonded_neighbours_Å": {"In107": "O109 2.09, O116 2.09, O158 2.15, O130 2.19, O144 2.30, O152 2.51", "H121": "O78 1.03", "H122": "O119 0.96", "H123": "O110 0.97"}, "bonds_that_tie_it_to_the_surface_Å": {"In107": [2.09, 2.09]}, "ligands'_bonds_to_metal_atoms_Å": ["acac: O124–In105 2.28, O130–In107 2.19", "acac: O138–In103 2.30, O144–In99 2.32, O144–In107 2.30", "acac: O152–In106 2.38, O152–In107 2.51, O158–In107 2.15"], "rise_from_its_starting_place_Å": 1.66, "bader_charges_e": {"In107": 2.0, "O124": -1.25, "O130": -1.24, "O138": -1.25, "O144": -1.25, "O152": -1.24, "O158": -1.24, "sum over the ligands": -2.14}, "gap_eV": {"r²SCAN+rVV10": 1.52, "HSE06-D3(BJ)": 2.43}, "band_edges_from_the_vacuum_eV": {"r²SCAN+rVV10": {"highest_filled": -5.27, "lowest_empty": -3.75}, "HSE06-D3(BJ)": {"highest_filled": -5.9, "lowest_empty": -3.47}}, "dipole_e_Å": 1.23, "positions_Å": "O78 5.59 3.09 11.00; In99 7.16 -0.03 12.90; In102 3.53 6.28 12.91; In103 10.96 0.18 13.13; In105 1.98 2.86 13.20; In106 8.84 2.88 13.15; In107 5.46 2.14 14.75; O109 6.70 2.13 13.07; O110 5.56 5.56 13.32; O116 3.62 1.60 13.91; O119 0.02 1.95 14.08; H121 5.95 2.73 11.90; H122 -0.06 1.99 15.04; H123 5.50 4.69 12.90; O124 1.38 4.33 14.83; C125 1.75 5.44 15.29; C126 0.66 6.38 15.76; C127 3.08 5.90 15.45; C128 4.22 5.05 15.57; C129 5.45 5.61 16.23; O130 4.18 3.87 15.16; H131 -0.32 6.04 15.41; H132 0.64 6.40 16.85; H133 0.85 7.41 15.42; H134 3.19 6.90 15.85; H135 5.60 6.65 15.95; H136 5.31 5.56 17.31; H137 6.32 5.01 15.97; O138 9.33 -0.53 14.59; C139 9.18 -1.29 15.60; C140 10.37 -2.07 16.09; C141 7.94 -1.45 16.24; C142 6.80 -0.67 16.00; C143 5.52 -0.97 16.70; O144 6.80 0.32 15.17; H145 11.27 -1.47 16.01; H146 10.53 -2.93 15.42; H147 10.22 -2.44 17.11; H148 7.87 -2.19 17.02; H149 5.13 -0.07 17.18; H150 4.79 -1.25 15.94; H151 5.62 -1.77 17.43; O152 7.76 2.98 15.27; C153 8.33 3.06 16.41; C154 9.77 3.47 16.43; C155 7.67 2.81 17.62; C156 6.34 2.42 17.80; C157 5.83 2.22 19.20; O158 5.46 2.20 16.90; H159 10.35 2.80 15.78; H160 10.19 3.48 17.43; H161 9.85 4.46 15.97; H162 8.25 2.94 18.52; H163 4.97 2.86 19.36; H164 6.59 2.42 19.96; H165 5.48 1.19 19.31"}, {"state": "Hacac", "formula": "C₅H₈O₂", "bonded_neighbours_Å": {"H1": "O8 1.03"}, "bader_charges_e": {"H1": 0.65, "O8": -1.2}}, {"state": "the surface without its In atom and with 3 H in its place", "formula": "In₄₇H₃O₇₂", "other_starts_relaxed_by_dft_lie_higher_by_eV": [0.07, 0.17], "bonded_neighbours_Å": {"H120": "O108 1.00", "H121": "O109 0.97", "H122": "O115 0.96", "O108": "H120 1.00, In106 2.19, In99 2.20", "O78": "In60 2.15, In55 2.18, In63 2.21", "O89": "In102 2.10, In105 2.11, In63 2.19", "O109": "H121 0.97, In104 2.14, In102 2.18", "O115": "H122 0.96, In93 2.16, In105 2.16"}, "gap_eV": {"r²SCAN+rVV10": 1.46, "HSE06-D3(BJ)": 2.44}, "dipole_e_Å": 0.03, "positions_Å": "O78 5.58 3.09 11.04; O89 3.15 4.25 12.43; O108 6.95 2.18 13.29; O109 5.50 5.57 13.58; O115 3.37 1.67 13.91; H120 6.40 2.57 12.55; H121 5.46 4.63 13.36; H122 4.22 2.13 13.91"}, {"state": "In(acac)₃", "formula": "InC₁₅H₂₁O₆", "bonded_neighbours_Å": {"In1": "O30 2.14, O22 2.14, O16 2.14, O2 2.14, O36 2.14, O8 2.14"}, "bader_charges_e": {"In1": 2.09, "O2": -1.23, "O8": -1.23, "O16": -1.23, "O22": -1.23, "O30": -1.23, "O36": -1.23}, "homo_lumo_gap_eV": {"r²SCAN+rVV10": 3.77, "HSE06-D3(BJ)": 4.59}, "positions_Å": "In1 9.91 11.53 9.84; O2 10.99 12.67 11.30; C3 10.52 13.20 12.36; C4 11.52 13.98 13.16; C5 9.20 13.13 12.81; C6 8.14 12.44 12.19; C7 6.78 12.48 12.83; O8 8.21 11.78 11.11; H9 11.98 14.74 12.53; H10 12.33 13.31 13.47; H11 11.08 14.45 14.04; H12 8.97 13.65 13.73; H13 6.44 11.45 12.99; H14 6.08 12.94 12.14; H15 6.77 13.02 13.77; O16 8.74 10.30 8.54; C17 8.55 9.05 8.64; C18 7.59 8.48 7.63; C19 9.14 8.19 9.57; C20 10.06 8.54 10.57; C21 10.61 7.47 11.46; O22 10.50 9.71 10.80; H23 7.96 8.71 6.62; H24 7.46 7.41 7.73; H25 6.63 8.98 7.73; H26 8.86 7.15 9.51; H27 11.69 7.43 11.34; H28 10.42 7.74 12.50; H29 10.19 6.49 11.25; O30 11.65 11.46 8.59; C31 11.97 12.28 7.68; C32 13.27 11.97 6.98; C33 11.24 13.40 7.28; C34 10.01 13.83 7.80; C35 9.37 15.07 7.24; O36 9.36 13.28 8.74; H37 13.20 10.97 6.54; H38 14.06 11.93 7.73; H39 13.52 12.70 6.21; H40 11.66 14.00 6.48; H41 9.95 15.52 6.44; H42 9.24 15.80 8.04; H43 8.37 14.82 6.87"}, {"state": "H₂O", "formula": "H₂O", "bonded_neighbours_Å": {"H1": "O2 0.96"}, "bader_charges_e": {"H1": 0.57, "O2": -1.14}}]}, "notes_on_the_results": {"doubts": ["In the surface with 3 acac on its In atom and 3 H on its O atoms the ligands come within 2.6 Å of their periodic images, so its energy is that of a crowded layer."]}, "run_times": ["r²SCAN+rVV10 relaxation in our DFT code, with the learned potential PET-MAD choosing the steps, 17 runs (120 to 165 atoms): 43 to 353 s each on 16 vCPUs (AMD EPYC, AMD EPYC 9755, Intel Xeon, Intel Xeon 6975P-C).", "r²SCAN+rVV10 single point in our DFT code, with a search for lower electronic states, 17 runs (120 to 165 atoms): 70 to 222 s each on 16 vCPUs (AMD EPYC, AMD EPYC 9755, Intel Xeon 6975P-C).", "search for low forms with the learned potential PET-MAD and D3(BJ), 8 runs (122 to 165 atoms): 1,105 to 6,177 s each on 16 vCPUs (AMD EPYC, Intel Xeon).", "search for low forms with the learned potential PET-MAD and D3(BJ), 2 runs (120 to 122 atoms): 1,525 to 2,192 s each on 32 vCPUs (AMD EPYC).", "rev-vdW-DF2 single point in our DFT code, with a search for lower electronic states, 5 runs (120 to 165 atoms): 56 to 131 s each on 16 vCPUs (AMD EPYC, AMD EPYC 9755).", "RPBE single point in our DFT code, with a search for lower electronic states, 5 runs (120 to 165 atoms): 35 to 140 s each on 16 vCPUs (AMD EPYC, AMD EPYC 9755).", "HSE06-D3(BJ) single point in our DFT code, with a search for lower electronic states, 4 runs (120 to 165 atoms): 15 to 21 s each on one H100.", "ωB97M-V single point in our DFT code, with a search for lower electronic states, 2 runs (120 to 122 atoms): 31 to 50 s each on one H200.", "ωB97M-V single point in our DFT code, with a search for lower electronic states, 3 runs (122 to 165 atoms): 39 to 68 s each on one H100.", "search for a molecule's low forms with the learned potential OrbMol-v2, 3 runs (3 to 43 atoms): 8 to 445 s each on 8 vCPUs (AMD EPYC).", "r²SCAN+rVV10 relaxation of a molecule in our DFT code, with the learned potential OrbMol-v2 choosing the steps, 3 runs (3 to 43 atoms): 14 to 137 s each on 16 vCPUs (AMD EPYC).", "r²SCAN+rVV10 single point of a molecule in our DFT code, with a search for lower electronic states, 2 runs (3 to 15 atoms): 32 to 48 s each on 8 vCPUs (AMD EPYC).", "rev-vdW-DF2 single point of a molecule in our DFT code, with a search for lower electronic states, 2 runs (3 to 15 atoms): 18 to 30 s each on 8 vCPUs (AMD EPYC).", "RPBE single point of a molecule in our DFT code, with a search for lower electronic states, 2 runs (3 to 15 atoms): 11 to 18 s each on 8 vCPUs (AMD EPYC).", "HSE06-D3(BJ) single point of a molecule in our DFT code, with a search for lower electronic states, 2 runs (15 to 43 atoms): 13 to 15 s each on one H200.", "ωB97M-V single point of a molecule in our DFT code, with a search for lower electronic states, 2 runs (15 to 43 atoms): 21 to 40 s each on one H200.", "HSE06-D3(BJ) single point in our DFT code, with a search for lower electronic states (122 atoms): 17 s on one H200.", "r²SCAN+rVV10 single point of a molecule in our DFT code, with a search for lower electronic states (43 atoms): 99 s on 16 vCPUs (AMD EPYC).", "rev-vdW-DF2 single point of a molecule in our DFT code, with a search for lower electronic states (43 atoms): 66 s on 16 vCPUs (AMD EPYC).", "RPBE single point of a molecule in our DFT code, with a search for lower electronic states (43 atoms): 39 s on 16 vCPUs (AMD EPYC).", "HSE06-D3(BJ) single point of a molecule in our DFT code, with a search for lower electronic states (3 atoms): 20 s on 8 vCPUs (AMD EPYC).", "ωB97M-V single point of a molecule in our DFT code, with a search for lower electronic states (3 atoms): 66 s on 8 vCPUs (AMD EPYC).", "r²SCAN+rVV10 single point of the bulk crystal in our DFT code, with a search for lower electronic states (40 atoms): 20 s on 16 vCPUs (AMD EPYC).", "rev-vdW-DF2 single point of the bulk crystal in our DFT code, with a search for lower electronic states (40 atoms): 20 s on 16 vCPUs (Intel Xeon).", "RPBE single point of the bulk crystal in our DFT code, with a search for lower electronic states (40 atoms): 14 s on 16 vCPUs (Intel Xeon).", "HSE06-D3(BJ) single point of the bulk crystal in our DFT code, with a search for lower electronic states (40 atoms): 23 s on one H100.", "ωB97M-V single point of the bulk crystal in our DFT code, with a search for lower electronic states (40 atoms): 45 s on one H200."]}